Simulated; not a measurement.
{"step": "MoO2Cl2* → MoOCl2* + O*", "covered_by": "Cl*, 10 in the cell, or 7.4 a nm²", "face": "Mo₃Si(110)", "about": "Part of a network of reactions for the thermal atomic layer deposition of Mo3Si on itself. The slab was cut from the crystal at rev-vdW-DF2's lattice (a = 4.891 Å), and is 6.7 Å thick, with its lowest 44% of atoms held and Si outermost. In rev-vdW-DF2 it had the lowest surface energy of 15 endings of 5 low-index faces that aren't polar, each in its smallest cell, at chemical potentials midway between those of the film's equilibria with its two neighbouring solids. In rev-vdW-DF2's tests of this slab with Cl, CO and an adatom, a finer k-mesh than the energies' moved an energy of adsorption by up to 0.008 eV (0.5%), a wider cell (where the site was the same) by 0.005 eV (0.3%), and more held layers by 0.05 eV (3.1%), where the percentages are of those energies' mean size.", "method": "Plane-wave PAW DFT in our DFT code. rev-vdW-DF2 made the structures and vibrations, from starts that learned potentials proposed, and r²SCAN+rVV10, optB88-vdW and RPBE are single points on those structures. optB88-vdW is close kin to rev-vdW-DF2, so their agreement shows little. RPBE has no dispersion, so it binds large fragments too weakly, to the slab and to each other. A star marks what is adsorbed. Energies are electronic, with no zero-point energy unless they say so. PET-MAD ran with D3 dispersion. The slab is Mo48Si24, with its lowest 32 atoms held, in a cell of 1.35 nm² by 22.5 Å, with a dipole correction. Its k-mesh is 2×2 shifted for structures and 3×3 shifted for energies, which are extrapolated from a Gaussian smearing of 0.2 eV. Each energy had a search for lower electronic states. rev-vdW-DF2's also tested for a magnet, and the other methods have spin only where it found one. In a bond or a structure the slab's atoms are marked (s) and the layer's (l), and z is from the slab's highest atom under the layer alone. Atoms count as bonded within 1.22 times the sum of their covalent radii plus 0.1 Å, and hollows of different stacking aren't told apart. Wavenumbers are with the slab held still, so by the reduced mass the stretch of a bond to one of its atoms is too low, by up to about half where that atom is much the lighter. The layer is held still too, so the stretch of a heavy atom's bond to one of its light atoms can be several times too low. The layer's copies are spectators, and whatever the equation names is added to them. Every structure has that same count, which stay whole on the slab but are arranged anew, and its energy is taken against the layer alone, as its own search arranged it, which needn't be the lowest way. What is added can squeeze the spectators into the rest of a small cell, which can cost more than on a wide face at this coverage. Only a metal atom that is added, bare or in a complex, may bond to spectators, and not if one of its ligands is their like. Any other bond to one counts as another species, and so as another step. Whether such a layer would form, or last at a process's temperature, isn't tested here. Each reactant and product is at its lowest found, in a cell of its own with the whole layer. But MoO2Cl2* was sought by landing the free molecule, so a lower form may lie behind a barrier. A path may pass through such a form, and the values still count from the given one.", "the_layer_alone_in_rev-vdW-DF2": {"copies_by_their_bonds": {"Cl to 1 Mo and 1 Si": 6, "Cl to 1 Mo": 2, "Cl to 1 Si": 2}}, "search": "The learned potential PET-MAD began 18 scans and 40 guesses with the bonds half made, tried tops in 64 further arrangements of the spectators, and refined the lowest. DFT tried 3 of its lowest paths, and a lower one may exist. Moves between sites, of the spectators too, are taken to be faster than the step.", "known_errors": ["Against 15 barriers of small molecules on Ru, Rh, Ir and NiAl, derived from measurements (three are those of functionals that match molecular beams, one of them RPBE), the mean absolute error was 0.41 eV (46% of the mean size) in rev-vdW-DF2, 0.50 (55%) in r²SCAN+rVV10, 0.35 (39%) in optB88-vdW and 0.16 (18%) in RPBE. On average rev-vdW-DF2 put the 7 from the gas 0.56 eV (77%) too low, the 5 splittings on the surface 0.29 eV (31%) too low and the 3 recombinations 0.28 eV (22%) too high. In rev-vdW-DF2, 29 differences between them of over 0.2 eV (0.87 on average) were 58% off, and 86% had the right sign. So rev-vdW-DF2 missed our pass mark (0.2 eV and 25%, with differences under 50% off and 85% right in sign). RPBE met it. Trends between faces are barely tested. No measured case had a halogen, a precursor or a large ligand, or was on Mo or a silicide.", "In all 26 whole reactions that were checked against tabulated enthalpies (of metal halides, carbonyls and RuO₄), all four methods put the way from the gaseous precursor to the film too far uphill, by a mean 1.6 to 1.9 eV a molecule (47% to 57% of the mean size). Their spread doesn't show this error, and how it's shared among the steps is unknown.", "That check is of clean faces. Among spectators only two values were checked, water's binding among O on Ru and CO's barrier to burning among O on Rh (with 0.44 of a layer, against the measured 0.5), and the mean absolute error was 0.18 eV (20% of the mean size) in rev-vdW-DF2, 0.33 (37%) in r²SCAN+rVV10, 0.18 (21%) in optB88-vdW and 0.27 (30%) in RPBE. These are too few for a pass.", "A lower arrangement may exist. A fragment that is no step's reactant has seldom had such a start.", "Of 161 random states and tops on covered faces, a search twice as long from another seed found one lower by over 0.1 eV for 29 (18%), by 1.12 eV at most, and only a higher one for 25. It found one for 1 of the 2 that had none.", "In 14 random cases with no spin in the narrower cells, VASP's r²SCAN+rVV10 gave the saddles' heights over their two ends within 0.008 eV of this program's on average (1.0% of their mean size), and 0.04 eV at worst."], "outcome": "The top is a saddle that was converged on DFT's forces, with a negative curvature along its mode. DFT relaxations from its two sides gave the structures before and after it. Those could stop at 0.05 eV/Å, so either may be a shelf and no true minimum.", "top_above_the_reactants_eV": {"covered": {"rev-vdW-DF2": 0.4, "r²SCAN+rVV10": 0.37, "optB88-vdW": 0.37, "RPBE": 0.27, "range": "0.13 eV, 37% of their mean size (0.03 eV without RPBE)"}, "clean": {"rev-vdW-DF2": 0.72, "r²SCAN+rVV10": 0.72, "optB88-vdW": 0.7, "RPBE": 0.55}}, "top_above_the_free_molecule_eV": {"covered": {"rev-vdW-DF2": -0.62, "r²SCAN+rVV10": -0.91, "optB88-vdW": -0.55, "RPBE": 2.02, "range": "2.93 eV, 286% of their mean size (0.36 eV without RPBE)", "signs": "differ, but only by RPBE's"}, "clean": {"rev-vdW-DF2": -2.25, "r²SCAN+rVV10": -2.47, "optB88-vdW": -2.26, "RPBE": -0.42}}, "rise_of_the_top_from_the_clean_face_eV": {"rev-vdW-DF2": 1.63, "r²SCAN+rVV10": 1.56, "optB88-vdW": 1.71, "RPBE": 2.44, "range": "0.88 eV, 48% of their mean size (0.15 eV without RPBE)", "signs": "agree"}, "rates": {"about": "By transition-state theory, at kT/h over the highest in free energy of the top and the two sides, with no tunnelling, diffusion or count of equivalent paths. Where two fragments meet, a constant is per site, and is to be multiplied by both coverages. The adsorbate's atoms vibrate harmonically on a rigid slab, with imaginary modes and those under 50 cm⁻¹ raised to that, which understates the entropy of what is loosely bound. They leave out the layer's own vibrations and the entropy of its arrangements. The products apart have no energy here, so no rise to them is counted.", "°C": [200, 300, 400], "forward": {"rev-vdW-DF2_zero_point_change_to_the_top_eV": -0.03, "rev-vdW-DF2_prefactor_over_the_top_at_300_°C_per_s": "8.6e+12", "log10_rate_constant_per_s": {"rev-vdW-DF2": [9.0, 9.7, 10.2], "r²SCAN+rVV10": [9.2, 9.9, 10.4], "optB88-vdW": [9.3, 10.0, 10.4], "RPBE": [10.3, 10.8, 11.2], "range": [1.3, 1.1, 1.0], "range_without_RPBE": [0.3, 0.3, 0.2]}}, "from_the_gas": {"about": "Of an ideal gas that is trapped at every collision, and then either leaves or takes this step, on 15 sites a nm². It assumes a free way to where the path begins, which may be a ready hole in the layer, so the real chance may be orders of magnitude lower.", "collisions_per_site_and_s_at_10_Pa": [5700.0, 5200.0, 4800.0], "log10_chance_per_collision_if_the_way_in_is_free": {"rev-vdW-DF2": [-0.4, -1.2, -1.8], "r²SCAN+rVV10": [0.0, 0.0, -0.1], "optB88-vdW": [-0.9, -1.7, -2.3], "RPBE": [-28.2, -24.3, -21.5], "range": [28.2, 24.3, 21.4], "range_without_RPBE": [0.9, 1.7, 2.2]}}}, "in_rev-vdW-DF2": {"apart": {"MoO2Cl2*": "Mo to 3 Mo and 3 Si; Cl to 1 Mo and 1 Si; O to 1 Mo and 1 Si (×2)"}, "along_the_path": {"before": {"eV_against_the_top_on_the_structures_mesh": -0.33, "parting_Mo1–O5_Å": 2.09, "bonded": "Mo to 3 Mo and 3 Si; O to 1 Mo and 1 Si (×2)"}, "top": {"eV_against_the_top_on_the_structures_mesh": 0.0, "parting_Mo1–O5_Å": 2.53, "bonded": "Mo to 3 Mo and 3 Si; O to 1 Mo and 1 Si; O to 2 Mo and 1 Si"}, "after": {"eV_against_the_top_on_the_structures_mesh": -0.05, "parting_Mo1–O5_Å": 2.99, "bonded": "Mo to 3 Mo and 3 Si; O to 1 Mo and 1 Si; O to 2 Mo and 1 Si"}}, "at_the_top": {"bonds_to_the_slab_Å": {"Mo1–Si(s)": [2.46, 2.94, 3.01], "Mo1–Mo(s)": [2.7, 2.93, 3.02], "O4–Si(s)": [1.7], "O4–Mo(s)": [2.14], "O5–Si(s)": [1.7], "O5–Mo(s)": [2.12, 2.42]}, "own_bonds_Å": {"Mo1–Cl2": 2.29, "Mo1–Cl3": 2.38, "Mo1–O4": 2.02, "Mo1–O5": 2.53}, "bader_charge_e": -2.45, "bader_charges_e": {"Mo1": 1.16, "Cl2": -0.45, "Cl3": -0.5, "O4": -1.31, "O5": -1.34}, "work_function_eV": {"the_layer_alone": 5.65, "with_it": 5.78}, "wavenumbers_cm-1": "90i 80 91 109 127 150 180 198 308 366 406 452 518 583 603", "to_the_nearest_spectators_Å": ["O4–Cl(l) 2.98", "Cl2–Cl(l) 3.24", "Cl2–Cl(l) 3.28"], "structure_Å": "Mo1 0.00 0.00 0.98; Cl2 1.45 -0.35 2.71; Cl3 -0.85 1.84 2.23; O4 -1.95 -0.53 0.91; O5 -0.01 -2.52 0.78; Mo(s) -0.74 1.17 -1.71; Mo(s) 1.25 -0.32 -1.65; Mo(s) -1.23 -1.68 -0.74; Si(s) 1.30 1.82 -0.03; Si(s) -2.76 0.59 -0.08; Si(s) 1.47 -2.34 -0.02; Mo(s) -0.37 -4.40 -0.69; Cl(l) -4.58 -1.73 1.60; Cl(l) 4.44 0.00 1.52; Cl(l) 2.75 -3.13 1.57"}}, "notes": ["In RPBE the reactant lies above the free molecule at this structure, so barriers and rates from that state mean little there."], "doubts": ["The barrier to getting through the layer from the gas has no estimate here, and may be what limits this step.", "Some of these results are doubtful; see the notes after them."], "notes_on_the_results": {"doubts": ["On PET-MAD 12 of 112 starts of MoO2Cl2* on the clean face broke up, so it may split as it lands. Its state is only the lowest that stayed whole."]}, "run_times": ["a search for a fragment's layers with the learned potential PET-MAD (92 atoms): 3,029 s on 16 vCPUs (AMD EPYC).", "anneals by molecular dynamics, and relaxations with a learned potential, and not DFT (82 atoms): 42 s on one shared H100.", "relaxations with a learned potential, and not DFT (82 atoms): 2 s on one shared H100.", "rev-vdW-DF2 relaxation of a slab in our DFT code, 5 runs (82 atoms): 70 to 137 s each on 16 vCPUs (AMD EPYC).", "rev-vdW-DF2 single point on a slab in our DFT code, with a search for lower electronic states, 3 runs (82 to 87 atoms): 22 to 454 s each on 16 vCPUs (AMD EPYC, Intel Xeon).", "a search for a fragment's poses with the learned potential PET-MAD (77 atoms): 791 s on 16 vCPUs (AMD EPYC).", "a search for a step's saddles with the learned potential PET-MAD, 2 runs (77 to 87 atoms): 1,021 to 1,025 s each on 16 vCPUs (AMD EPYC).", "a search for a fragment's poses among spectators with the learned potential PET-MAD (87 atoms): 564 s on 16 vCPUs (AMD EPYC).", "rev-vdW-DF2 search for a saddle and its ends in our DFT code, with the learned potential PET-MAD choosing the steps (87 atoms): 1,038 s on 16 vCPUs (AMD EPYC).", "r²SCAN+rVV10 single point on a slab in our DFT code, with a search for lower electronic states, 2 runs (82 to 87 atoms): 144 to 192 s each on 16 vCPUs (AMD EPYC).", "optB88-vdW single point on a slab in our DFT code, with a search for lower electronic states, 2 runs (82 to 87 atoms): 47 to 61 s each on 16 vCPUs (AMD EPYC).", "RPBE single point on a slab in our DFT code, with a search for lower electronic states, 2 runs (82 to 87 atoms): 38 to 46 s each on 16 vCPUs (AMD EPYC).", "rev-vdW-DF2 force constants of an adsorbate by finite differences in our DFT code (87 atoms): 454 s on 16 vCPUs (AMD EPYC)."]}